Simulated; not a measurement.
{"formula": "RhPt4", "space_group": "I4/m", "property": "surface energy and work function", "of": {"face": "(1 0 1)", "termination": "half a plane of Rh, with Pt at 0.66 Å beneath it as cut"}, "method": {"name": "r²SCAN on a slab", "program": "dft", "known_error": "In our r²SCAN tests on four faces of Fe and Ni, work functions were 0.25 to 1.0 eV too low, and Fe's mean surface energy matched measurement; other magnets' are untested."}, "notes": ["The slab was started in the crystal's magnetic order, and no other was tried at the face.", "The surface stress is rough: in our test on one face of a metal, it went from 0.8 to 1.9 N/m with the mesh and the thickness.", "The moments are sizes, for each element's outermost atoms, however deep those lie. Each is within a sphere whose radius is about 0.4 of its atom's shortest bond, so a change in that bond at the face changes the value by that alone.", "The cut leaves half of one plane on each side, and a face that ends in a whole plane can have very different values.", "The cut breaks 30.8 Pt–Pt (2.76 to 2.79 Å) and 26.4 Rh–Pt (2.77 Å) bonds per nm², for the two new faces together.", "The slab is bare and stoichiometric. A learned potential (PET-OMat) chose its cut and starting positions, from which r²SCAN relaxed it. A reconstruction may have been missed, and no other thickness was tried.", "The values leave out spin–orbit coupling.", "The remaining notes are on the crystal's structure and ground state.", "The magnetic orders were compared without spin–orbit coupling, which is strong on Rh, and can change which is lowest.", "r²SCAN can give a metal moments that are too large, or that the real one lacks, and can choose the wrong order."], "structure": {"cell": {"a": 6.2, "c": 3.917}, "sites": [["Rh", "2a", 0, 0, 0], ["Pt", "8h", 0.2011, 0.3985, 0]], "relaxed_in": "r²SCAN", "starting_structure": "a calculated one from the Alexandria database", "slab": {"atoms": 40, "thickness_A": 13.2, "surface_cell": {"a": 4.8, "b": 9.6, "gamma": 99.6}}}, "values": {"surface_energy_J_per_m2": 2.14, "work_function_eV": 5.07, "tensile_surface_stress_averaged_over_directions_N_per_m": 2.7, "outer_atoms_move_out_from_slab_middle_A": {"Rh": -0.26}, "moment_within_spheres_of_topmost_atoms_μB": {"Rh": 1.0, "Pt": 0.24}, "their_moment_within_spheres_in_the_crystal_μB": {"Rh": 1.01, "Pt": 0.37}}, "ground_state": {"method": "r²SCAN", "program": "dft", "energy_above_hull_meV_per_atom": 0, "magnetic_order": "ferromagnetic"}, "notes_on_the_results": {"notes": ["Another cut of this face gives 2.15 J/m², as the mean of its two sides."]}, "run_times": {"this_property": ["The learned potential PET-OMat, first guess at the structure, which DFT may not use (5 atoms): 8 s on 4 vCPUs (Intel Xeon).", "The learned potential PET-OMat, screening and relaxations of candidate slabs, 3 runs (at most 96 atoms): from 26 s (1 face) to 1.7 min (15 faces) on 16 vCPUs, summing to 2.5 min.", "r²SCAN relaxation in a fixed cell, 6 runs (spin-polarised, cell with vacuum): from 75 s (15 atoms, 100 k-points, 5 steps) to 3.9 min (40 atoms, 32 k-points, 4 steps) on 16 vCPUs (Intel Xeon), summing to 15 min.", "r²SCAN single point, 10 runs (spin-polarised): from 36 s (5 atoms, 2,784 k-points) to 2.8 min (40 atoms, 72 k-points, cell with vacuum) on 16 vCPUs, summing to 17 min.", "Together these used 9.3 vCPU-hours.", "These runs were for 5 cuts of its faces together."]}}